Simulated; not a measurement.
{"formula": "AgCoO3", "space_group": "P-1", "property": "spin–orbit splittings at the band edges", "method": {"name": "r²SCAN with spin–orbit coupling", "program": "dft", "known_error": "In our tests on 11 semiconductors with no atom heavier than tellurium, r²SCAN's split-off energies were typically 5% under the measured ones (in Carrier and Wei, arXiv:cond-mat/0403409), while its gaps are usually too narrow, and its spin splittings have had only one test against measurement (Sakano et al., arXiv:1205.3005)."}, "notes": ["The bands, and so the gap, were made self-consistent with spin–orbit coupling, with no atom moved.", "The remaining notes are on the crystal's structure and ground state.", "In a compound of low-spin Fe, Co or Ni without moments, the gap in r²SCAN+U can be too wide as well as too narrow."], "values": {"r²SCAN_gap_without_the_coupling_eV": 0.0, "r²SCAN_gap_with_the_coupling_eV": 0.0}, "structure": {"cell": {"a": 4.842, "b": 4.969, "c": 5.266, "alpha": 68.94, "beta": 86.63, "gamma": 64.01}, "sites": [["Ag", "2i", 0.1666, 0.2085, 0.4595], ["Co", "2i", 0.3363, 0.8182, 0.0187], ["O", "2i", 0.0322, 0.0249, 0.2218], ["O", "2i", 0.3109, 0.2289, 0.8086], ["O", "2i", 0.4295, 0.3837, 0.2167]], "relaxed_in": "r²SCAN+U (U = 2.3 eV on Co)", "starting_structure": "a calculated one from the Materials Project"}, "ground_state": {"method": "r²SCAN+U", "program": "dft", "energy_above_hull_meV_per_atom": 186, "magnetic_order": "none"}, "notes_on_the_results": {"notes": ["With the coupling any gap is under 0.05 eV in this functional, so there are no band edges to tell of.", "HSE06 with the coupling keeps a gap, of 1.09 eV."]}, "run_times": {"this_property": ["r²SCAN single point (10 atoms, 90 k-points): 13 s on 4 vCPUs (Intel Xeon).", "r²SCAN single point, 2 runs (10 atoms): 12 s (384 k-points) and 19 s (880 k-points) on 16 vCPUs (Intel Xeon).", "r²SCAN single point with band energies, 3 runs (10 atoms, 448 k-points): from 10 s (bands at 30 k-points) to 17 s (bands at 1,052 k-points) on 16 vCPUs (Intel Xeon), summing to 43 s.", "r²SCAN+SOC single point with band energies (10 atoms, 294 k-points, with a search for the band edges over many further k-points): 29 s on 16 vCPUs (Intel Xeon).", "Together these used 28 vCPU-minutes."]}}